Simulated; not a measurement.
{"material": "amorphous Si₅₃La₃₀Hf₁₇ oxide", "family": "optical oxide films and glasses", "design": {"base": "Si", "second": "La", "second_percent": 30, "third": "Hf", "third_percent": 17, "fourth": null, "fourth_percent": 0}, "nominal_atomic_percent": {"Hf": 5.96, "La": 10.53, "O": 64.91, "Si": 18.6}, "method": "One cell of this glass, which learned potentials quenched from the melt and DFT then relaxed. One cell's values scatter about the glass's. Springs kept the hot anions from pairing. So fast a quench leaves more disorder than a real glass has, and the composition may really crystallise or unmix. VASP then calculated the cells in r²SCAN+rVV10 at one k-point, without spin. A cell counts as relaxed if no force is over 0.15 eV/Å. A learned potential proposes how the ions follow a strain or a field, and directions in which it slides are pinned. That can leave one cell's modulus a fifth too high. The moduli are Voigt's averages, an upper bound. Neighbours are counted within 1.32 times the cation's usual distance to its three nearest anions, and their means are over the cations. The mean bond length averages each kind of bond's median. The formation energy is from the elements' crystals and molecules, whose runs had their own cutoff and k-meshes, with no correction. The electrons' responses are plain r²SCAN's. The spectrum is of independent electrons on a finer mesh, with the empty bands raised by HSE06's shift. Tauc's line is fitted where α is 30,000 to 200,000 per cm, and no gap is given where it ends well below the cells' lowest transitions. The index is at 633 nm, from ε∞ in a finite field, with that spectrum's dispersion.", "check_against_measurements": {"summary": "Against measurements on dense films and bulk glasses of oxides and oxynitrides, this method's mean error, and its root-mean-square error in a change, were: density 1% low and 5% (45 cases); Young's modulus 18% low and 21% (29 cases); index 1% high and 3% (34 cases); dielectric constant κ 3% low and 37% (76 cases); Tauc gap 13% low and 23% (31 cases, and 1 with no value). Over amorphous materials of all sorts, they were 1% high and 2% for 50 bond lengths, and 1% high and 13% for 53 coordination numbers. No formation energy or thermal conductivity was compared.", "properties": {"density": {"bar": "met", "least_change_taken_as_resolved": "12%"}, "Young's modulus": {"bar": "missed, with an error in a change of 21% (23% among films), against a bar of 11% and 64% for predicting no change", "least_change_taken_as_resolved": "26%"}, "refractive index": {"bar": "missed, with an error in a change of 4.1% among films, against a bar of 3.5% and 19% for predicting no change", "least_change_taken_as_resolved": "7%"}, "dielectric constant κ": {"bar": "missed, with an error in a change of 37% (45% among films), against a bar of 15% and 90% for predicting no change", "least_change_taken_as_resolved": "57%"}, "Tauc gap": {"bar": "missed, with an error in a change of 23%, against a bar of 9% and 39% for predicting no change", "least_change_taken_as_resolved": "26%"}, "mean bond length": {"bar": "missed, with an error in a change of 2.7% among films, against a bar of 2% and 22% for predicting no change", "least_change_taken_as_resolved": "4%"}, "mean coordination number": {"bar": "missed, with an error in a change of 13% (15% among films), against a bar of 10% and 69% for predicting no change", "least_change_taken_as_resolved": "17%"}}}, "known_limit": "In the comparison with measurements, five of nine films with much La or Zr had a calculated κ of 1.6 to 1.8 times the measured one, though two of LaLuO₃ had a third too little. So a rise in κ that comes from adding either may not be real.", "atoms_in_the_cell": {"Hf": 6, "La": 10, "O": 63, "Si": 18}, "density_g_per_cm3": 4.752, "youngs_modulus_gpa": 81.348, "mean_coordination": 5.206, "mean_bond_length_angstrom": 2.058, "formation_energy_ev_per_atom": -3.364, "static_dielectric_constant": 10.94, "refractive_index": 1.758, "tauc_gap_ev": 6.522, "bulk_modulus_gpa": 58.981, "shear_modulus_gpa": 32.023, "electronic_dielectric_constant": 3.035, "hse06_gap_between_levels_at_gamma_ev": 5.848, "failures": [], "structure_from_the_learned_potential": {"cubic_cell_side_angstrom": 11.172, "positions_angstrom": {"Hf": [[7.662, 1.424, 6.954], [9.125, 5.413, 1.496], [5.299, 3.938, 6.702], [10.97, 3.132, 3.048], [2.529, 5.407, 7.737], [7.313, 3.726, 3.875]], "La": [[1.285, 4.553, 10.841], [1.429, 10.382, 3.875], [5.977, 7.663, 1.605], [9.724, 8.609, 0.412], [5.362, 1.115, 4.368], [0.895, 0.515, 10.715], [1.519, 2.47, 6.799], [2.647, 6.141, 3.151], [8.289, 9.495, 5.085], [7.899, 1.849, 0.687]], "O": [[2.006, 6.51, 9.426], [1.142, 8.051, 3.493], [8.618, 5.926, 8.782], [8.693, 10.561, 1.476], [3.617, 8.429, 8.038], [4.492, 5.437, 1.722], [10.297, 10.309, 9.869], [8.802, 8.534, 8.936], [7.899, 7.427, 6.715], [8.069, 7.108, 0.909], [10.207, 1.91, 10.788], [5.823, 2.148, 7.262], [3.015, 6.709, 6.093], [10.21, 7.03, 2.305], [2.466, 8.983, 10.37], [0.881, 0.204, 6.084], [4.173, 7.841, 3.246], [0.208, 5.8, 4.307], [8.579, 4.275, 10.997], [3.329, 3.997, 6.525], [4.59, 5.436, 8.386], [6.886, 5.106, 6.859], [2.085, 10.577, 8.382], [9.18, 4.15, 3.134], [11.024, 4.341, 1.492], [6.609, 0.578, 10.543], [6.882, 0.05, 5.697], [1.929, 3.844, 3.347], [9.943, 7.968, 4.822], [9.857, 1.594, 2.303], [2.405, 2.459, 0.294], [4.52, 10.485, 9.436], [4.309, 7.176, 10.486], [3.007, 1.778, 4.92], [0.112, 10.533, 1.523], [9.411, 5.334, 6.082], [0.752, 5.063, 6.815], [2.075, 3.807, 8.821], [6.972, 4.61, 1.842], [5.465, 3.625, 4.755], [3.801, 2.112, 2.514], [7.425, 5.868, 4.403], [2.07, 9.172, 6.133], [6.335, 9.197, 3.636], [5.124, 3.072, 0.517], [10.296, 6.125, 10.81], [11.015, 3.364, 5.132], [0.194, 1.591, 8.574], [8.68, 2.184, 8.561], [2.098, 6.755, 0.816], [5.981, 5.311, 10.691], [5.612, 9.518, 0.494], [6.865, 2.052, 2.827], [7.983, 2.623, 5.444], [6.43, 7.314, 9.004], [4.688, 8.759, 5.69], [11.005, 9.36, 7.569], [4.176, 0.57, 0.455], [3.896, 10.406, 3.825], [8.799, 10.749, 7.439], [10.449, 4.024, 9.212], [10.075, 10.608, 3.845], [1.213, 1.499, 3.039]], "Si": [[1.137, 10.161, 7.066], [3.377, 8.21, 6.441], [10.891, 7.302, 3.756], [2.683, 7.356, 10.634], [4.786, 9.08, 4.08], [9.944, 11.133, 2.326], [2.526, 2.357, 3.508], [3.856, 2.093, 0.875], [5.601, 4.587, 0.946], [7.908, 5.925, 5.923], [5.336, 10.848, 10.838], [5.319, 6.264, 9.562], [3.248, 9.617, 9.064], [10.879, 4.927, 5.612], [7.905, 7.3, 8.356], [9.421, 5.106, 9.892], [10.113, 2.38, 9.227], [9.694, 9.868, 8.437]]}}, "structure_relaxed_by_dft": {"cubic_cell_side_angstrom": 11.156, "positions_angstrom": {"Hf": [[7.64, 1.428, 6.986], [9.083, 5.399, 1.498], [5.276, 3.96, 6.726], [10.943, 3.118, 3.03], [2.495, 5.429, 7.727], [7.303, 3.718, 3.893]], "La": [[1.258, 4.58, 10.84], [1.468, 10.367, 3.871], [5.949, 7.649, 1.606], [9.729, 8.576, 0.403], [5.346, 1.131, 4.395], [0.937, 0.512, 10.71], [1.503, 2.479, 6.786], [2.665, 6.134, 3.212], [8.327, 9.545, 5.084], [7.902, 1.847, 0.691]], "O": [[1.989, 6.532, 9.422], [1.13, 8.05, 3.515], [8.598, 5.919, 8.731], [8.709, 10.486, 1.499], [3.594, 8.364, 8.036], [4.468, 5.398, 1.72], [10.316, 10.282, 9.86], [8.788, 8.533, 8.909], [7.887, 7.45, 6.677], [8.04, 7.109, 0.942], [10.219, 1.908, 10.804], [5.81, 2.172, 7.295], [3.014, 6.683, 6.045], [10.22, 6.989, 2.275], [2.474, 8.995, 10.372], [0.876, 0.2, 6.078], [4.211, 7.804, 3.296], [0.215, 5.779, 4.289], [8.531, 4.272, 10.963], [3.306, 4.002, 6.528], [4.569, 5.445, 8.376], [6.845, 5.154, 6.808], [2.108, 10.558, 8.363], [9.168, 4.147, 3.15], [10.952, 4.291, 1.453], [6.586, 0.571, 10.57], [6.856, 0.063, 5.732], [1.922, 3.835, 3.283], [9.863, 7.903, 4.782], [9.827, 1.568, 2.317], [2.382, 2.526, 0.29], [4.579, 10.41, 9.373], [4.301, 7.176, 10.479], [2.977, 1.781, 4.884], [0.15, 10.503, 1.505], [9.367, 5.321, 6.033], [0.718, 5.081, 6.819], [2.056, 3.837, 8.812], [6.963, 4.579, 1.838], [5.455, 3.619, 4.774], [3.805, 2.071, 2.473], [7.39, 5.87, 4.348], [2.098, 9.158, 6.116], [6.388, 9.161, 3.661], [5.127, 3.055, 0.485], [10.241, 6.129, 10.791], [11.008, 3.353, 5.12], [0.206, 1.591, 8.578], [8.659, 2.174, 8.6], [2.096, 6.766, 0.845], [5.973, 5.318, 10.677], [5.509, 9.529, 0.554], [6.869, 2.045, 2.852], [7.98, 2.621, 5.473], [6.415, 7.326, 8.977], [4.728, 8.731, 5.724], [11.01, 9.313, 7.554], [4.064, 0.587, 0.316], [3.939, 10.377, 3.847], [8.831, 10.766, 7.438], [10.429, 4.019, 9.202], [10.132, 10.581, 3.847], [1.212, 1.48, 2.972]], "Si": [[1.152, 10.136, 7.053], [3.391, 8.18, 6.428], [10.866, 7.279, 3.738], [2.676, 7.365, 10.642], [4.839, 9.054, 4.114], [9.966, 11.092, 2.321], [2.519, 2.343, 3.454], [3.836, 2.101, 0.831], [5.593, 4.569, 0.937], [7.882, 5.959, 5.871], [5.298, 10.826, 10.813], [5.311, 6.275, 9.546], [3.266, 9.584, 9.043], [10.849, 4.919, 5.598], [7.89, 7.304, 8.319], [9.383, 5.102, 9.858], [10.107, 2.372, 9.243], [9.707, 9.849, 8.426]]}}, "run_times": ["melt and quench on the learned potential PET-MAD-S 1.6 (with VASP's single points, to correct its pressure), 6 runs (97 to 102 atoms): 6,367 to 8,955 s each on 4 vCPUs (AMD EPYC, Intel Xeon).", "r²SCAN+rVV10 relaxation in VASP, 6 runs (97 to 102 atoms): 442 to 1,055 s each on 16 vCPUs (AMD EPYC, Intel Xeon).", "r²SCAN response to a field in VASP, 4 runs (97 atoms): 1,125 to 2,959 s each on 16 vCPUs (AMD EPYC, Intel Xeon).", "r²SCAN response to a field in VASP (again, by damped steps, as the Born charges had missed their sum rule) (97 atoms): 1,361 s on 16 vCPUs (Intel Xeon).", "r²SCAN+rVV10 force constants in VASP, 4 runs (97 atoms): 776 to 2,287 s each on 16 vCPUs (AMD EPYC, Intel Xeon).", "r²SCAN+rVV10 elastic constants in VASP, 6 runs (97 to 102 atoms): 1,047 to 1,585 s each on 16 vCPUs (AMD EPYC, Intel Xeon).", "HSE06 levels in VASP, 4 runs (97 atoms): 231 to 319 s each on 16 vCPUs (AMD EPYC, Intel Xeon).", "r²SCAN optical spectrum in VASP, 4 runs (97 atoms): 721 to 1,310 s each on 16 vCPUs (AMD EPYC, Intel Xeon)."]}